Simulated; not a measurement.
{"material": "amorphous As₂₂In₁₈Se₆₀", "nominal_atomic_percent": {"As": 22.0, "In": 18.0, "Se": 60.0}, "how_its_cells_were_made": "A learned potential (a NEP) cooled 6 melts of about 100 atoms (starting temperature 1200 K) at 0.7 to 2.1 K/ps, under 0.3 GPa, and another, PET-MAD, annealed them. VASP, in r²SCAN+rVV10 without spin, then relaxed each glass's atoms and volume at 0 K. The melts were cooled under a load, which was chosen to bring six trial glasses near their measured densities. So fast a quench leaves more disorder than a real glass has, and the composition may really crystallise or unmix.", "cells": 5, "density": {"method": "The volume that VASP's r²SCAN+rVV10 gave after the learned potential's quench.", "known_error": "It was about 4% under the measured density in 32 chalcogenide glasses and films.", "g_per_cm3": 4.91}, "thermal_conductivity": {"method": "Calculated by the harmonic theory of Allen and Feldman, in r²SCAN+rVV10 without spin, by our plane-wave PAW DFT code. That relaxed each cell's atoms again at its volume, to 0.003 eV/Å, and found its force constants by perturbation theory, at 300 eV and Γ. They were interpolated to 4×4×4 wavevectors, with the long-ranged forces of the Born charges. Those forces are left out in cells 1, 4 and 5, where the filled and empty levels at that k-point, which may be a defect's, lie within 0.5 eV, and the levels there are smeared by 0.05 eV. A mode's diffusivity sums its couplings to the others by the heat flux, and we gave that sum's delta function a Gaussian's standard deviation of 0.39 to 0.4 meV, which is four spacings of the lower half of the modes. The modes have Bose–Einstein statistics, and the structure is frozen at every temperature. Anharmonicity, the long free paths of sound waves, any electrons' heat and a film's interfaces are left out.", "known_error": "It usually reads low, and it failed its check on changes. For about 35 chalcogenide glasses and films at room temperature, it gave a median of about 0.75 of the measured value, and 0.6 to 1.15 for eight in ten. Most bulk selenides read about 0.7, as did Ge₂Sb₂Te₅, the best-measured film, while one laboratory's films and two Te-rich glasses mostly read high. It followed the changes among bulk Ge–Ga–Se glasses, but among like tellurides it did worse than assuming none. Other temperatures are unchecked, and many such glasses soften or crystallise below 600 K.", "numerical_tests": "In tests on about ten chalcogenide cells, another k-point moved the value at 300 K by up to 4%, and the recommended 500 eV by about 1% at most. Leaving out the Born charges' forces lowered it by 2 to 6%. VASP's force constants, with our own sum, gave 7% more in one cell. Twice the atoms moved GeSe₂'s by −1 ± 3%.", "cautions": ["Some of these results are doubtful; see the notes after them."], "at_300_k_w_per_m_k": 0.17, "its_standard_error_over_the_cells": 0.005, "by_cell_at_300_k_w_per_m_k": {"1": 0.169, "2": 0.184, "3": 0.173, "4": 0.155, "5": 0.167}, "thermal_diffusivity_at_300_k_mm2_per_s": 0.122, "by_temperature_w_per_m_k": {"100 K": 0.151, "150 K": 0.162, "200 K": 0.166, "250 K": 0.168, "300 K": 0.17, "400 K": 0.171, "500 K": 0.171, "600 K": 0.172}, "notes_on_the_results": {"cautions": ["In cells 1 and 5, some interpolated modes away from Γ are imaginary, and are left out."]}}, "minimum_thermal_conductivity": {"method": "Cahill and Pohl's formula, for comparison, with the speeds of sound from Voigt's averages of VASP's r²SCAN+rVV10 elastic constants. For those a learned potential proposed how the ions follow a strain.", "known_error": "It reads high. For about 35 chalcogenides, the value at 300 K was a median 1.3 times the measured one, and 1.1 to 2.1 for eight in ten. Such cells' Young's moduli average about 14% under the measured ones, so the speeds are probably a little low.", "longitudinal_and_transverse_speeds_km_per_s": [2.47, 1.33], "at_300_k_w_per_m_k": 0.3, "at_high_temperature_w_per_m_k": 0.3}, "thermodynamics": {"method": "Our harmonic sums over the same r²SCAN+rVV10 modes of our DFT code, at constant volume.", "known_error": "They weren't checked against measurements. They leave out anharmonicity, expansion, the glass transition and the configurational entropy.", "heat_capacity_j_per_g_k": {"100 K": 0.214, "150 K": 0.251, "200 K": 0.268, "250 K": 0.277, "300 K": 0.282, "400 K": 0.288, "500 K": 0.29, "600 K": 0.292}, "vibrational_entropy_at_300_k_j_per_k_and_mole_of_atoms": 42.0, "zero_point_energy_mev_per_atom": 24.7}, "vibrations": {"method": "Our sums over the same harmonic r²SCAN+rVV10 modes and Allen–Feldman diffusivities of our DFT code, with the cells pooled. A participation ratio is 1 where all atoms share a mode's energy equally.", "known_error": "They weren't checked against measurements. In four cells of various glasses, VASP's wavenumbers agreed within about 5 cm⁻¹ (root mean square). So small a cell describes the lowest band poorly, and overstates a localised mode's participation ratio.", "columns": ["per cent of the modes", "their mean diffusivity in mm²/s", "per cent of the conductivity at 300 K", "their mean participation ratio at Γ", "per cent of the infrared intensity at Γ, by the Born charges of cells 2 and 3"], "by_wavenumber_per_cm": {"0 to 20": [2.0, 0.556, 9.7, 0.34, 0.1], "20 to 40": [8.0, 0.295, 20.2, 0.47, 1.1], "40 to 60": [11.3, 0.214, 20.5, 0.47, 3.7], "60 to 80": [11.1, 0.165, 15.5, 0.45, 4.2], "80 to 100": [9.6, 0.135, 11.0, 0.43, 4.1], "100 to 120": [7.9, 0.1, 6.6, 0.38, 5.4], "120 to 140": [5.9, 0.066, 3.2, 0.28, 7.7], "140 to 160": [6.2, 0.046, 2.4, 0.21, 10.5], "160 to 180": [6.8, 0.05, 2.7, 0.21, 15.4], "180 to 200": [6.6, 0.046, 2.4, 0.21, 14.9], "200 to 220": [6.5, 0.046, 2.3, 0.19, 12.7], "220 to 240": [6.7, 0.037, 1.9, 0.17, 9.5], "240 to 260": [6.2, 0.023, 1.1, 0.12, 5.8], "260 to 280": [4.3, 0.015, 0.5, 0.08, 4.3], "280 to 300": [0.7, 0.002, 0.0, 0.04, 0.6], "300 to 320": [0.1, 0.0, 0.0, 0.02, 0.2]}}, "notes_on_the_results": {"remarks": ["1 of the 6 melts showed Bragg peaks at first, and ended amorphous only when cooled again, faster.", "One melt gave no relaxation. The relaxation stalled."]}, "run_times": ["r²SCAN+rVV10 relaxation, perturbation theory and Allen–Feldman sums in our DFT code, 3 runs (100 atoms): 963 to 990 s each on 16 vCPUs (AMD EPYC).", "r²SCAN+rVV10 relaxation, perturbation theory with a field and Allen–Feldman sums in our DFT code, 2 runs (100 atoms): 997 to 1,029 s each on 16 vCPUs (AMD EPYC)."]}